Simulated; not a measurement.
{"formula": "MnSe2", "space_group": "P-3m1", "property": "Bader charges", "method": {"name": "r²SCAN+rVV10, with Bader's analysis of the density", "program": "our DFT code", "known_error": "In our tests on over 100 crystals, our DFT code's and VASP's mean charges of an element differed by 0.01 e in the median, and by about 0.3 e at most, in perchlorates, where our DFT code's match a calculation with all the electrons."}, "notes": ["A Bader charge is not an oxidation state: in a salt it's usually smaller, and in an alloy it also counts how the atoms share the space.", "Our own script averages the atoms' charges, and gives any maximum of the density on a bond between two like atoms of a non-metal or metalloid to those atoms.", "Electrons between the atoms, as in an electride, count as an atom's unless the density has a maximum there.", "The remaining notes are on the crystal's structure and ground state.", "Without a U, r²SCAN+rVV10 can turn an insulating sulfide or selenide with moments into a metal, as r²SCAN did GaV₄S₈ in our tests, though most such metals had no gap in HSE06 either.", "r²SCAN+rVV10 can give a metal moments that are too large, or that the real one lacks, and can choose the wrong order.", "r²SCAN's large moments on Mn made several metals' volumes over 5% too large in our tests."], "values": {"mean_charges_e": {"Mn": 1.15, "Se": -0.58}, "mean_basin_volumes_Å3": {"Mn": 10.2, "Se": 26.1}}, "structure": {"cell": {"a": 3.577, "c": 5.638}, "sites": [["Mn", "1a", 0, 0, 0], ["Se", "2d", "1/3", "2/3", 0.2456]], "relaxed_in": "r²SCAN+rVV10", "starting_structure": "a calculated one from the Open Quantum Materials Database"}, "ground_state": {"method": "r²SCAN+rVV10", "program": "our DFT code", "energy_above_hull_meV_per_atom": 0, "magnetic_order": "ferromagnetic"}, "run_times": {"this_property": ["Our DFT code, r²SCAN+rVV10 single point with Bader charges (3 atoms, 3,600 k-points, spin-polarised): 23 s on 16 vCPUs (AMD EPYC)."]}}